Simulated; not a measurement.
{"material": "HfS₂ on MoO₃", "family": "stacked monolayers of unlike semiconductors", "design": {"first": "MoO3", "second": "HfS2"}, "what": "The band offsets of one monolayer on another. The barrier for an electron is the second sheet's conduction edge less the first's, and for a hole the first's valence edge less the second's. Where a sheet's two faces are of different elements, the one named last faces the other sheet. A polar sheet's free structure may be given either way up. No sheet's stability was tested. Structures are Cartesian, in Å.", "method": "The programs are VASP 6.6.1 (our patched build r9) and our DFT code, both without spin polarisation. Each free sheet is relaxed in r²SCAN+rVV10 in VASP, within its structure type, after a rough relaxation in PBEsol. Its band edges against the vacuum are from HSE06 in VASP, plus a shift by spin–orbit coupling. Its r²SCAN edges, which are given for comparison, are also VASP's, without the coupling. For MoO₃, the spin–orbit shift is from r²SCAN in VASP. For HfS₂, the spin–orbit shift is from r²SCAN in VASP. A slightly strained common cell gives the spacing, the binding and the dipole that joining makes, which is added to the offsets. The stack is relaxed in r²SCAN+rVV10 in VASP, with no dipole correction, and then in our DFT code, with a dipole correction, to forces of 0.03 eV/Å. Its binding and dipole are from single points in r²SCAN+rVV10 in our DFT code, with a dipole correction and without spin–orbit coupling. The common cell stands for a twisted or incommensurate stack, on which the spacing and binding depend. The sheets' mixing of states and screening of each other are left out, as are excitons, and an alloy is one ordered cell. The check against measurements used only VASP, with spin–orbit shifts from r²SCAN, so the steps in our DFT code are untested against measurement.", "check_against_measurements": {"summary": "No barrier for electrons was scored against a measurement in this family. Five between dichalcogenides of Mo, W or Pt were missed by 0.07 eV on average (Baranowski 2017, Li 2021, Catanzaro 2023, Zhao 2024, Zhang 2025). The one that was found for another sheet, from MoS₂ into BN, is converted from two measurements for holes that disagree (Xing 2020, Huberich 2026), and the calculation is 1.3 eV under their mean. The barrier for holes failed its check, mostly through doubtful measurements that it missed by up to 2.8 eV, as from WSe₂ into SnS₂ (Zribi 2019). It was 0.4 to 0.5 eV too small into BN from three dichalcogenides (Ulstrup 2019, Sushko 2020, Magorrian 2022), and 0.4 too large from MoSe₂ into PbI₂ (Xiao 2020). From WS₂ into GaS it is 0.97 eV, against 0.58 for stoichiometric GaS and 0.92 for a sulphur-poor film (Lu 2021). The least change below is a guess from those misses. No binding energy was checked.", "properties": {"barrier for electrons": {"bar": "unchecked", "least_change_taken_as_resolved": "0.6 eV"}}, "failed": {"barrier for holes": "an error in a change of 1.12 eV, against a bar of 0.35 and 1.07 for predicting no change, mostly through three doubtful measurements among nine"}}, "caution": "Some of these results are doubtful; see the notes after them.", "first": {"name": "MoO3", "formula": "MoO3", "structure_type": "a double layer of distorted octahedra, as in α-MoO₃", "edges_against_the_facing_vacuum_eV": {"r2SCAN": {"valence": -8.872, "conduction": -6.752}, "HSE06": {"valence": -9.577, "conduction": -6.537}, "HSE06_with_spin_orbit_shift": {"valence": -9.576, "conduction": -6.539}}, "edges_in_this_cell's_zone": ["1.18 Å⁻¹ from Γ", "Γ"], "gap_eV": 3.037, "least_direct_gap_eV": 4.009, "vacuum_rise_from_far_to_facing_side_eV": 0.0, "before_relaxing": {"symbols": ["Mo", "O", "Mo", "O", "O", "O", "O", "O"], "cell": [[3.697, 0.0, 0.0], [0.0, 3.962, 0.0], [0.0, 0.0, 20.131664]], "positions": [[2.77275, 0.33677, 8.661814], [0.92425, 0.007528, 9.180178], [0.92425, 3.62523, 11.46985], [2.77275, 2.064598, 8.844766], [2.77275, 3.954472, 10.951486], [2.77275, 0.137878, 7.0], [0.92425, 1.897402, 11.286898], [0.92425, 3.824122, 13.131664]]}, "relaxed": {"symbols": ["Mo", "O", "Mo", "O", "O", "O", "O", "O"], "cell": [[3.667456, 0.0, 0.0], [0.0, 3.869042, 0.0], [0.0, 0.0, 20.28206]], "positions": [[2.750592, 0.274775, 8.664203], [0.916864, -0.008938, 9.208297], [0.916864, 3.594267, 11.617857], [2.750592, 2.016158, 8.907347], [2.750592, 3.877981, 11.073763], [2.750592, 0.137894, 7.0], [0.916864, 1.852884, 11.374713], [0.916864, 3.731148, 13.28206]]}}, "second": {"name": "HfS2", "formula": "HfS2", "structure_type": "octahedra, like CdI₂", "edges_against_the_facing_vacuum_eV": {"r2SCAN": {"valence": -6.692, "conduction": -5.065}, "HSE06": {"valence": -6.999, "conduction": -4.911}, "HSE06_with_spin_orbit_shift": {"valence": -6.925, "conduction": -4.918}}, "edges_in_this_cell's_zone": ["Γ", "M"], "gap_eV": 2.007, "least_direct_gap_eV": 2.883, "vacuum_rise_from_far_to_facing_side_eV": 0.0, "before_relaxing": {"symbols": ["S", "Hf", "S"], "cell": [[3.6465, 0.0, 0.0], [-1.82325, 3.157962, 0.0], [0.0, 0.0, 16.877623]], "positions": [[-0.0, 2.105308, 7.0], [0.0, 0.0, 8.438812], [1.82325, 1.052654, 9.877623]]}, "relaxed": {"symbols": ["S", "Hf", "S"], "cell": [[3.628752, 0.0, 0.0], [-1.814376, 3.142591, 0.0], [0.0, 0.0, 16.875097]], "positions": [[-0.0, 2.095061, 7.0], [-0.0, 0.0, 8.437548], [1.814376, 1.04753, 9.875097]]}}, "alignment": "type II, with electrons in MoO₃ and holes in HfS₂, 0.54 eV apart", "barriers_from_first_into_second_eV": {"electron": 1.47, "hole": -2.5}, "stack": {"principal_strains": [[-0.0053, -0.0126], [0.0131, 0.0053]], "spacing_A": 2.866, "rigid_binding_meV_per_A2": 9.55, "rise_of_second_sheet_by_the_dipole_eV": -0.151, "before_relaxing": {"symbols": ["Mo", "O", "Mo", "O", "O", "O", "O", "O", "Mo", "O", "Mo", "O", "O", "O", "O", "O", "Mo", "O", "Mo", "O", "O", "O", "O", "O", "Mo", "O", "Mo", "O", "O", "O", "O", "O", "Mo", "O", "Mo", "O", "O", "O", "O", "O", "Mo", "O", "Mo", "O", "O", "O", "O", "O", "Mo", "O", "Mo", "O", "O", "O", "O", "O", "Mo", "O", "Mo", "O", "O", "O", "O", "O", "Mo", "O", "Mo", "O", "O", "O", "O", "O", "Mo", "O", "Mo", "O", "O", "O", "O", "O", "S", "Hf", "S", "S", "Hf", "S", "S", "Hf", "S", "S", "Hf", "S", "S", "Hf", "S", "S", "Hf", "S", "S", "Hf", "S", "S", "Hf", "S", "S", "Hf", "S", "S", "Hf", "S", "S", "Hf", "S", "S", "Hf", "S"], "cell": [[7.29631, 0.0, 0.0], [3.648156, 19.101948, 0.0], [0.0, 0.0, 26.208157]], "positions": [[4.560195, 15.010239, 8.664203], [6.384272, 15.290384, 9.208297], [6.384272, 11.732489, 11.617857], [4.560195, 13.290753, 8.907347], [4.560195, 11.452342, 11.073763], [4.560195, 15.145398, 7.0], [6.384272, 13.451974, 11.374713], [6.384272, 11.597329, 13.28206], [4.560195, 11.189849, 8.664203], [6.384272, 11.469994, 9.208297], [6.384272, 7.912099, 11.617857], [4.560194, 9.470364, 8.907347], [4.560194, 7.631953, 11.073763], [4.560195, 11.325009, 7.0], [6.384272, 9.631584, 11.374713], [6.384272, 7.776939, 13.28206], [4.560194, 7.369459, 8.664203], [6.384272, 7.649605, 9.208297], [6.384272, 4.091709, 11.617857], [4.560194, 5.649974, 8.907347], [4.560194, 3.811563, 11.073763], [4.560194, 7.504619, 7.0], [6.384272, 5.811195, 11.374713], [6.384272, 3.95655, 13.28206], [4.560194, 3.54907, 8.664203], [6.384272, 3.829215, 9.208297], [6.384272, 0.27132, 11.617857], [4.560194, 1.829584, 8.907347], [8.20835, 19.093121, 11.073763], [4.560194, 3.68423, 7.0], [6.384272, 1.990805, 11.374713], [6.384272, 0.13616, 13.28206], [8.20835, 15.010239, 8.664203], [10.032428, 15.290384, 9.208297], [2.736117, 11.732489, 11.617857], [8.20835, 13.290753, 8.907347], [8.20835, 11.452342, 11.073763], [8.20835, 15.145398, 7.0], [2.736117, 13.451974, 11.374713], [2.736117, 11.597329, 13.28206], [8.20835, 11.189849, 8.664203], [2.736117, 11.469994, 9.208297], [2.736117, 7.912099, 11.617857], [8.20835, 9.470364, 8.907347], [8.20835, 7.631953, 11.073763], [8.20835, 11.325009, 7.0], [2.736117, 9.631584, 11.374713], [2.736117, 7.776939, 13.28206], [8.208349, 7.369459, 8.664203], [2.736117, 7.649605, 9.208297], [2.736117, 4.091709, 11.617857], [8.208349, 5.649974, 8.907347], [0.912039, 3.811563, 11.073763], [8.20835, 7.504619, 7.0], [2.736117, 5.811195, 11.374713], [2.736117, 3.95655, 13.28206], [0.912039, 3.54907, 8.664203], [2.736117, 3.829215, 9.208297], [2.736116, 0.27132, 11.617857], [0.912039, 1.829584, 8.907347], [4.560195, 19.093121, 11.073763], [0.912039, 3.68423, 7.0], [2.736116, 1.990805, 11.374713], [2.736116, 0.13616, 13.28206], [4.560195, 18.830628, 8.664203], [2.736116, 0.008826, 9.208297], [6.384272, 15.552878, 11.617857], [4.560195, 17.111143, 8.907347], [4.560195, 15.272732, 11.073763], [4.560195, 18.965788, 7.0], [6.384272, 17.272364, 11.374713], [6.384272, 15.417718, 13.28206], [8.20835, 18.830628, 8.664203], [6.384272, 0.008826, 9.208297], [10.032428, 15.552878, 11.617857], [8.20835, 17.111143, 8.907347], [8.20835, 15.272732, 11.073763], [8.20835, 18.965788, 7.0], [10.032428, 17.272364, 11.374713], [10.032428, 15.417718, 13.28206], [7.606311, 15.027071, 19.208157], [5.782234, 16.08829, 17.770609], [5.782233, 13.965852, 16.33306], [3.958156, 15.027071, 19.208157], [9.430389, 16.08829, 17.770609], [9.430388, 13.965852, 16.33306], [5.782234, 11.843413, 19.208157], [3.958156, 12.904632, 17.770609], [3.958155, 10.782194, 16.33306], [9.430389, 11.843413, 19.208157], [7.606311, 12.904632, 17.770609], [7.606311, 10.782194, 16.33306], [3.958156, 8.659755, 19.208157], [2.134078, 9.720974, 17.770609], [2.134078, 7.598536, 16.33306], [7.606311, 8.659755, 19.208157], [5.782233, 9.720974, 17.770609], [5.782233, 7.598536, 16.33306], [5.782233, 5.476097, 19.208157], [3.958156, 6.537316, 17.770609], [3.958155, 4.414878, 16.33306], [2.134078, 5.476097, 19.208157], [7.606311, 6.537316, 17.770609], [7.60631, 4.414878, 16.33306], [3.958156, 2.292438, 19.208157], [2.134078, 3.353658, 17.770609], [2.134077, 1.23122, 16.33306], [7.606311, 2.292438, 19.208157], [5.782233, 3.353658, 17.770609], [5.782232, 1.23122, 16.33306], [5.782234, 18.210729, 19.208157], [0.31, 0.17, 17.770609], [3.958156, 17.14951, 16.33306], [9.430389, 18.210729, 19.208157], [3.958155, 0.17, 17.770609], [7.606311, 17.14951, 16.33306]]}, "relaxed": {"symbols": ["Mo", "O", "Mo", "O", "O", "O", "O", "O", "Mo", "O", "Mo", "O", "O", "O", "O", "O", "Mo", "O", "Mo", "O", "O", "O", "O", "O", "Mo", "O", "Mo", "O", "O", "O", "O", "O", "Mo", "O", "Mo", "O", "O", "O", "O", "O", "Mo", "O", "Mo", "O", "O", "O", "O", "O", "Mo", "O", "Mo", "O", "O", "O", "O", "O", "Mo", "O", "Mo", "O", "O", "O", "O", "O", "Mo", "O", "Mo", "O", "O", "O", "O", "O", "Mo", "O", "Mo", "O", "O", "O", "O", "O", "S", "Hf", "S", "S", "Hf", "S", "S", "Hf", "S", "S", "Hf", "S", "S", "Hf", "S", "S", "Hf", "S", "S", "Hf", "S", "S", "Hf", "S", "S", "Hf", "S", "S", "Hf", "S", "S", "Hf", "S", "S", "Hf", "S"], "cell": [[7.29631, 0.0, 0.0], [3.648156, 19.101948, 0.0], [0.0, 0.0, 26.202392]], "positions": [[4.598614, 15.005951, 8.705109], [6.421228, 15.268616, 9.25822], [6.391796, 11.67725, 11.718504], [4.59169, 13.266406, 8.982327], [4.577609, 11.415262, 11.163153], [4.599152, 15.113349, 7.043443], [6.414731, 13.418982, 11.456172], [6.367934, 11.561379, 13.381035], [4.579103, 11.188171, 8.720281], [6.407072, 11.451683, 9.276784], [6.446987, 7.855977, 11.706612], [4.592543, 9.446553, 8.985095], [4.610646, 7.593097, 11.152606], [4.576291, 11.304809, 7.059276], [6.417504, 9.598303, 11.449192], [6.478757, 7.736867, 13.368203], [4.609438, 7.367574, 8.718163], [6.42879, 7.630995, 9.273614], [6.391344, 4.03106, 11.724751], [4.593949, 5.627494, 8.989884], [4.577334, 3.768787, 11.168904], [4.613328, 7.481913, 7.056882], [6.415985, 5.772481, 11.458882], [6.366792, 3.911686, 13.387143], [4.578098, 3.548107, 8.727725], [6.406177, 3.809118, 9.285669], [6.425489, 0.20239, 11.702246], [4.589936, 1.806935, 8.990409], [8.246074, 19.051575, 11.144326], [4.574641, 3.666748, 7.066778], [6.415049, 1.949238, 11.473312], [6.434694, 0.040714, 13.361183], [8.246769, 15.005951, 8.705116], [10.069383, 15.268617, 9.25822], [2.743641, 11.677248, 11.718511], [8.239843, 13.266405, 8.982327], [8.225764, 11.415261, 11.163154], [8.247306, 15.113349, 7.043443], [2.766577, 13.418981, 11.456174], [2.719779, 11.561378, 13.381031], [8.227257, 11.18817, 8.720284], [2.758917, 11.451684, 9.276782], [2.798832, 7.855977, 11.706615], [8.240699, 9.446552, 8.985092], [8.258801, 7.593097, 11.152605], [8.224445, 11.304811, 7.059273], [2.76935, 9.598302, 11.449189], [2.830603, 7.736868, 13.3682], [8.257593, 7.367576, 8.718149], [2.780633, 7.630996, 9.273613], [2.743188, 4.031061, 11.724749], [8.242105, 5.627494, 8.989886], [0.92918, 3.768787, 11.168904], [8.261496, 7.481908, 7.056872], [2.767831, 5.772481, 11.458882], [2.718639, 3.911686, 13.387146], [0.929943, 3.548106, 8.727729], [2.758021, 3.809118, 9.285666], [2.777335, 0.202389, 11.702252], [0.941782, 1.806936, 8.990409], [4.597919, 19.051577, 11.144325], [0.926485, 3.666749, 7.066775], [2.766893, 1.949238, 11.473313], [2.786537, 0.040715, 13.361176], [4.598135, 18.831068, 8.708918], [2.772536, -0.007553, 9.26481], [6.427984, 15.498885, 11.697945], [4.595884, 17.087548, 8.961506], [4.599589, 15.230748, 11.14707], [4.599611, 18.961753, 7.048855], [6.419325, 17.234113, 11.402815], [6.438437, 15.416564, 13.362479], [8.246291, 18.831067, 8.708922], [6.420691, -0.007554, 9.26481], [10.07614, 15.498886, 11.697942], [8.244036, 17.087549, 8.961507], [8.247745, 15.230748, 11.147071], [8.247765, 18.961754, 7.048849], [10.067483, 17.234114, 11.402814], [10.086593, 15.416565, 13.362483], [7.534616, 15.134243, 18.954763], [5.711391, 16.1545, 17.498866], [5.70556, 13.97986, 16.15394], [3.886461, 15.134243, 18.954763], [9.359546, 16.154501, 17.498867], [9.353715, 13.97986, 16.153941], [5.709219, 11.966906, 19.090493], [3.884233, 12.965155, 17.614387], [3.891562, 10.784727, 16.296187], [9.357375, 11.966907, 19.090493], [7.532388, 12.965155, 17.614387], [7.539717, 10.784727, 16.296186], [3.886006, 8.74587, 19.214724], [2.063594, 9.786086, 17.767303], [2.054438, 7.650151, 16.391032], [7.534161, 8.74587, 19.214724], [5.711749, 9.786085, 17.767303], [5.702593, 7.650151, 16.391032], [5.708735, 5.494826, 19.210949], [3.88293, 6.605327, 17.818364], [3.891705, 4.538578, 16.323859], [2.060581, 5.494826, 19.210948], [7.531085, 6.605326, 17.818365], [7.539859, 4.538578, 16.323859], [3.886624, 2.294504, 19.074937], [2.063494, 3.426568, 17.705434], [2.058038, 1.376659, 16.178508], [7.534779, 2.294505, 19.074937], [5.711649, 3.426567, 17.705435], [5.706193, 1.376658, 16.178508], [5.710357, 18.254994, 18.949127], [0.237336, 0.243216, 17.547884], [3.890093, 17.24075, 16.083989], [9.358511, 18.254993, 18.949128], [3.88549, 0.243215, 17.547885], [7.538247, 17.24075, 16.083989]]}}, "notes_on_the_results": {"warnings": ["Whatever its alignment is said to be, the junction has next to no gap, by HSE06's or r²SCAN's edges or at the k-points of the strained stack. Electrons can then cross between the sheets, which the stack's coarse k-mesh counts badly, so the dipole, the barriers and the type of alignment are unreliable.", "Neither sheet is polar when free, but each distorts in the stack. By our DFT code's single points on each alone, the vacuum level then rises by 0.04 eV across the two (2% of the smaller gap), from the first sheet's side to the second's. The dipole and the barriers leave that step out.", "In this cell HfS₂ ripples by 0.3 Å from crest to trough, in r²SCAN+rVV10. The spacing is between the faces' mean heights, and the binding is against the sheets held in that shape."]}, "run_times": ["relaxation in r²SCAN+rVV10, in our DFT code (116 atoms): 556 s on 16 vCPUs (Intel Xeon).", "single point in r²SCAN+rVV10, in our DFT code, 3 runs (36 to 116 atoms): 28 to 97 s each on 16 vCPUs (AMD EPYC, Intel Xeon)."]}